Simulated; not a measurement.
{"formula": "EuEr2S4", "space_group": "Pnma", "property": "electric field gradients and quadrupole couplings", "method": {"name": "r²SCAN", "program": "our DFT code", "known_error": "In our tests on 74 crystals, none a known magnet or with a U, 83 quadrupole couplings lay typically 10% from the measured ones, but small ones can be far off, and in four salts with nearly degenerate d orbitals Fe's Mössbauer splittings were mostly 1.6 to 3 times too large."}, "notes": ["The gradients are for atoms at rest. Vzz is the tensor's principal value of largest size. A coupling is the size of eQVzz/h, for the isotope's tabulated quadrupole moment Q (Stone, IAEA, INDC(NDS)-0833, 2021). A site's number counts its element's sites in the structure's order.", "Spin–orbit coupling is left out, which can move the gradients at and beside Eu. In our tests it moved some heavy elements' by next to nothing, and Bi's in Bi₂Se₃ by over half.", "We haven't compared a gradient at Eu with measurement, so the known error doesn't cover it.", "The gradients are those of the magnetic state, whose order, uneven filling of the orbitals or slight distortion can give a site a gradient or an asymmetry that the structure's symmetry forbids. Where it makes a site's atoms differ, the largest is given. An NQR line leaves out the hyperfine field of that order, which would split it.", "Any hyperfine field from the 4f moments of Er is left out.", "The remaining notes are on the crystal's structure and ground state.", "Er is calculated as trivalent, with its 4f electrons held in the core, so their moment and levels are left out. Its PAW file is pslibrary's, regenerated with an added f projector that was set by agreement with VASP.", "r²SCAN can make the volume of a compound of divalent Eu 5% too small.", "r²SCAN puts europium's filled 4f states too high, so the real gap may be much wider than r²SCAN's.", "r²SCAN can choose the wrong magnetic order, or give one to a crystal that really has none."], "caution": "Some of these results are doubtful; see the notes after them.", "values": {"sites": {"Eu": {"Vzz_1e21_V_per_m2": -1.6, "asymmetry": 0.36, "isotope": "151Eu", "quadrupole_coupling_size_MHz": 34.9, "highest_NQR_line_MHz": 10.2}, "Er1": {"Vzz_1e21_V_per_m2": null}, "Er2": {"Vzz_1e21_V_per_m2": null}, "S1": {"Vzz_1e21_V_per_m2": -2.06, "asymmetry": 0.54, "Vzz_axis": "at 31° to its shortest bond (to Er)", "isotope": "33S", "quadrupole_coupling_size_MHz": 3.45, "highest_NQR_line_MHz": 1.81}, "S2": {"Vzz_1e21_V_per_m2": -1.87, "asymmetry": 0.12, "Vzz_axis": "towards a neighbouring Er", "isotope": "33S", "quadrupole_coupling_size_MHz": 3.15, "highest_NQR_line_MHz": 1.58}, "S3": {"Vzz_1e21_V_per_m2": -1.44, "asymmetry": 0.06, "Vzz_axis": "towards a neighbouring Er", "isotope": "33S", "quadrupole_coupling_size_MHz": 2.41, "highest_NQR_line_MHz": 1.21}, "S4": {"Vzz_1e21_V_per_m2": -2.44, "asymmetry": 0.75, "Vzz_axis": "along b", "isotope": "33S", "quadrupole_coupling_size_MHz": 4.1, "highest_NQR_line_MHz": 2.23}}}, "structure": {"cell": {"a": 11.856, "b": 3.929, "c": 14.14}, "sites": [["Eu", "4c", 0.2419, 0.25, 0.1627], ["Er", "4c", 0.0658, 0.25, 0.3891], ["Er", "4c", 0.0826, 0.25, 0.9002], ["S", "4c", 0.0883, 0.25, 0.5783], ["S", "4c", 0.2936, 0.25, 0.8246], ["S", "4c", 0.3697, 0.25, 0.529], ["S", "4c", 0.4753, 0.25, 0.2844]], "relaxed_in": "r²SCAN", "starting_structure": "a calculated one from the Materials Project"}, "ground_state": {"method": "r²SCAN", "program": "our DFT code", "energy_above_hull_meV_per_atom": 0, "magnetic_order_without_the_4f_moments_of_Er": "antiferromagnetic", "kind_of_order_is_decided_in_this_method": false}, "notes_on_the_results": {"notes": ["In 10²¹ V/m², Vzz comes out as −6.8 (asymmetry 0.95) at Er1 and +2.11 (asymmetry 0.99) at Er2. That isn't given as a value, since the 4f electrons are frozen as a round shell, which leaves out their own gradient.", "By Löwdin's projections, S1's p orbital along the axis of Vzz holds 1.62 electrons, and the two across it 1.58 each on average; S2's p orbital along the axis of Vzz holds 1.62 electrons, and the two across it 1.60 each on average; S4's p orbital along the axis of Vzz holds 1.63 electrons, and the two across it 1.58 each on average. These counts move charge from anions to cations, so they compare only between sites with like neighbours, and to about 0.03 electron. In our tests an imbalance of under 0.2 electron followed the gradient poorly.", "Where the asymmetry is near 1, Vzz's sign and axis say little.", "The remaining notes are on the crystal's structure and ground state.", "The magnetic order is undecided, since the lowest states are too close to rank with confidence."]}, "run_times": {"this_property": ["Our DFT code, r²SCAN single point with electric field gradients (28 atoms, 56 k-points, spin-polarised): 1.7 min on 16 vCPUs (AMD EPYC).", "Our DFT code, r²SCAN single point (28 atoms, 56 k-points, spin-polarised): 2.1 min on 16 vCPUs (AMD EPYC).", "Together these used 61 vCPU-minutes."]}}